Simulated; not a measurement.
{"formula": "Cs2LiScAs2", "space_group": "Ibam", "property": "electric field gradients and quadrupole couplings", "method": {"name": "r²SCAN+rVV10", "program": "dft", "known_error": "In our tests on 74 crystals, 83 quadrupole couplings of various elements lay typically 10% from the measured ones, and within 25% four times in five, though small ones can be far off."}, "notes": ["The gradients are for atoms at rest. Vzz is the tensor's principal value of largest size. A coupling is the size of eQVzz/h, for the isotope's tabulated quadrupole moment Q (Stone, IAEA, INDC(NDS)-0833, 2021).", "The remaining notes are on the crystal's structure and ground state.", "The gap in r²SCAN+rVV10 is typically 20 to 30% too narrow, by our tests."], "caution": "Some of these results are doubtful; see the notes after them.", "values": {"sites": {"Cs": {"Vzz_1e21_V_per_m2": -2.22, "asymmetry": 0.54, "isotope": "133Cs", "quadrupole_coupling_size_MHz": 0.184, "highest_NQR_line_MHz": 0.038}, "Li": {"Vzz_1e21_V_per_m2": 0.11, "asymmetry": 0.49, "isotope": "7Li", "quadrupole_coupling_size_MHz": 0.106, "highest_NQR_line_MHz": 0.055}, "Sc": {"Vzz_1e21_V_per_m2": 3.04, "asymmetry": 0.9, "isotope": "45Sc", "quadrupole_coupling_size_MHz": 16.2, "highest_NQR_line_MHz": 3.16}, "As": {"Vzz_1e21_V_per_m2": 7.52, "asymmetry": 0.3, "Vzz_axis": "at 89° to its shortest bond (to Sc)", "isotope": "75As", "quadrupole_coupling_size_MHz": 56.6, "highest_NQR_line_MHz": 28.7}}}, "structure": {"cell": {"a": 6.714, "b": 16.308, "c": 6.746}, "sites": [["Cs", "8j", 0.2146, 0.1807, 0], ["Li", "4a", 0, 0, 0.25], ["Sc", "4b", 0.5, 0, 0.25], ["As", "8j", 0.2324, 0.4178, 0]], "relaxed_in": "r²SCAN+rVV10", "starting_structure": "a guess, made by putting other elements into another crystal's structure, and relaxing or resizing it with learned potentials"}, "ground_state": {"method": "r²SCAN+rVV10", "program": "dft", "energy_above_hull_meV_per_atom": 0, "magnetic_order": "none"}, "notes_on_the_results": {"notes": ["By Löwdin's projections, As's p orbital along the axis of Vzz holds 1.39 electrons, and the two across it 1.41 each on average. These counts move charge from anions to cations, so they compare only between sites with like neighbours, and to about 0.03 electron. In our tests an imbalance of under 0.2 electron followed the gradient poorly.", "Where the asymmetry is near 1, Vzz's sign and axis say little."]}, "run_times": {"this_property": ["r²SCAN+rVV10 single point with electric field gradients (12 atoms, 120 k-points): 16 s on 4 vCPUs (AMD EPYC).", "r²SCAN+rVV10 single point (12 atoms, 120 k-points): 21 s on 4 vCPUs (AMD EPYC).", "Together these used 2.5 vCPU-minutes."]}}